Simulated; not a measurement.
{"formula": "SrBe3O4", "space_group": "P-62c", "property": "electric field gradients and quadrupole couplings", "method": {"name": "r²SCAN", "program": "dft", "known_error": "In our tests on 74 crystals, 83 quadrupole couplings of various elements lay typically 10% from the measured ones, and within 25% four times in five, though small ones can be far off."}, "notes": ["The gradients are for atoms at rest. Vzz is the tensor's principal value of largest size. A coupling is the size of eQVzz/h, for the isotope's tabulated quadrupole moment Q (Stone, IAEA, INDC(NDS)-0833, 2021). A site's number counts its element's sites in the structure's order.", "The remaining notes are on the crystal's structure and ground state.", "The gap in r²SCAN is typically 20 to 30% too narrow, by our tests."], "structure": {"cell": {"a": 4.587, "c": 8.917}, "sites": [["Sr", "2c", "1/3", "2/3", 0.25], ["Be", "2a", 0, 0, 0], ["Be", "4f", "1/3", "2/3", 0.5711], ["O", "2d", "2/3", "1/3", 0.25], ["O", "6g", 0.3344, 0, 0]], "relaxed_in": "r²SCAN", "starting_structure": "a measured one from the Crystallography Open Database"}, "values": {"sites": {"Sr": {"Vzz_1e21_V_per_m2": -3.64, "asymmetry": 0.0, "isotope": "87Sr", "quadrupole_coupling_size_MHz": 26.9, "highest_NQR_line_MHz": 4.48}, "Be1": {"Vzz_1e21_V_per_m2": 1.29, "asymmetry": 0.0, "isotope": "9Be", "quadrupole_coupling_size_MHz": 1.65, "highest_NQR_line_MHz": 0.826}, "Be2": {"Vzz_1e21_V_per_m2": -0.196, "asymmetry": 0.0, "isotope": "9Be", "quadrupole_coupling_size_MHz": 0.251, "highest_NQR_line_MHz": 0.125}, "O1": {"Vzz_1e21_V_per_m2": 2.2, "asymmetry": 0.0, "Vzz_axis": "along c (towards a neighbouring Be)", "isotope": "17O", "quadrupole_coupling_size_MHz": 1.36, "highest_NQR_line_MHz": 0.408}, "O2": {"Vzz_1e21_V_per_m2": -1.7, "asymmetry": 0.35, "Vzz_axis": "at 90° to its shortest bond (to Be)", "isotope": "17O", "quadrupole_coupling_size_MHz": 1.05, "highest_NQR_line_MHz": 0.309}}}, "ground_state": {"method": "r²SCAN", "program": "dft", "energy_above_hull_meV_per_atom": 0, "magnetic_order": "none"}, "notes_on_the_results": {"notes": ["By Löwdin's projections, O1's p orbital along the axis of Vzz holds 1.63 electrons, and the two across it 1.70 each on average; O2's p orbital along the axis of Vzz holds 1.70 electrons, and the two across it 1.66 each on average. These counts move charge from anions to cations, so they compare only between sites with like neighbours, and to about 0.03 electron. In our tests an imbalance of under 0.2 electron followed the gradient poorly."]}, "run_times": {"this_property": ["r²SCAN single point with electric field gradients (16 atoms, 320 k-points): 9 s on 4 vCPUs (AMD EPYC).", "r²SCAN single point (16 atoms, 320 k-points): 14 s on 4 vCPUs (AMD EPYC).", "Together these used 92 vCPU-seconds."]}}